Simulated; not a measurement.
{"formula": "Rb2CuVS4", "space_group": "Fddd", "property": "a calculation that gave no result", "of": "the gap's shift by zero-point motion and by warming, and its slope", "method": {"name": "the gap with temperature, starting from the crystal as relaxed in r²SCAN+rVV10", "program": "Our DFT code; VASP 6.6.1", "settings": {"functional": "r2SCAN"}, "in_general": "Second-order perturbation theory (Allen, Heine and Cardona, non-adiabatic) shifts the ground state's band edges by PBEsol's or r²SCAN's harmonic phonons, corrected for long polar waves. Thermal expansion comes from a learned potential, which relaxes the crystal itself, and its effect from the ground state's method. Anharmonicity, spin–orbit coupling and excitons are omitted. PBE's zero-point shifts mostly lie within 25% of measured ones (Miglio and others, 2020), and slopes are usually too gentle. A run that names no functional takes r²SCAN where the tool allows that for the crystal, and otherwise PBEsol. In our tests on 15 crystals, r²SCAN's zero-point shifts were 40% over measured ones at the median. PBEsol's shifts are ABINIT's or Quantum ESPRESSO 7.5's, with our own pseudopotentials. r²SCAN's are VASP's, from displaced supercells. Our scripts join the sums and work out α, the expansion, supercells' force constants and, outside ABINIT, the longest waves."}, "notes": ["Its times may leave out other runs that it had begun."], "structure": {"origin_choice": 2, "cell": {"a": 5.405, "b": 13.221, "c": 23.186}, "sites": [["Rb", "16g", 0.125, 0.125, 0.4462], ["Cu", "8a", 0.125, 0.125, 0.125], ["V", "8b", 0.125, 0.125, 0.625], ["S", "32h", 0.1073, 0.2801, 0.9286]], "relaxed_in": "r²SCAN+rVV10", "starting_structure": "a measured one from the Crystallography Open Database"}, "notes_on_the_results": {"notes": ["It was stopped before it finished."]}, "run_times": {"this_calculation": ["Our DFT code, r²SCAN single point (16 atoms, 40 k-points): 9 s on 4 vCPUs (AMD EPYC).", "Our DFT code, r²SCAN DFPT permittivity and Born charges with their ground state (16 atoms, 40 k-points, further k-points of its own for the field's response): 20 s on 16 vCPUs (AMD EPYC)."]}}